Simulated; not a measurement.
{"formula": "C6H9N5O4", "space_group": "P-1", "property": "spin–orbit splittings at the band edges", "method": {"name": "r²SCAN with spin–orbit coupling", "program": "dft", "known_error": "In our tests on 11 semiconductors with no atom heavier than tellurium, r²SCAN's split-off energies were typically 5% under the measured ones (in Carrier and Wei, arXiv:cond-mat/0403409), while its gaps are usually too narrow, and its spin splittings have had only one test against measurement (Sakano et al., arXiv:1205.3005)."}, "notes": ["The bands, and so the gap, were made self-consistent with spin–orbit coupling, with no atom moved.", "The crystal has an inversion, which with time reversal keeps every level twofold, so no band's spins are split.", "Coordinates of k are in the reciprocal axes of the conventional cell.", "The remaining notes are on the crystal's structure and ground state.", "In a crystal of molecules, the gap in r²SCAN+rVV10 was typically 35 to 45% narrower than by G₀W₀ in our tests."], "values": {"r²SCAN_gap_without_the_coupling_eV": 3.61, "r²SCAN_gap_with_the_coupling_eV": 3.61, "valence_top_at": "near k = (0.5, 0.33, 0.08)", "conduction_bottom_at": "zone-boundary point k = (0, 0, 0.5)", "valence_spin_splitting_meV": 0, "valence_spin_splitting_coefficient_α_eV_Å": 0, "conduction_spin_splitting_meV": 0, "conduction_spin_splitting_coefficient_α_eV_Å": 0}, "structure": {"cell": {"a": 5.596, "b": 7.714, "c": 10.833, "alpha": 75.04, "beta": 75.27, "gamma": 73.79}, "sites": [["C", "2i", 0.0176, 0.4626, 0.2146], ["C", "2i", 0.0456, 0.4093, 0.6951], ["C", "2i", 0.0563, 0.8262, 0.368], ["C", "2i", 0.2765, 0.2989, 0.5146], ["C", "2i", 0.2936, 0.8365, 0.9168], ["C", "2i", 0.4759, 0.1991, 0.0183], ["H", "2i", 0.0105, 0.3236, 0.2698], ["H", "2i", 0.067, 0.1717, 0.0404], ["H", "2i", 0.1247, 0.4931, 0.847], ["H", "2i", 0.2035, 0.4639, 0.1528], ["H", "2i", 0.1799, 0.0209, 0.4118], ["H", "2i", 0.2522, 0.7131, 0.2031], ["H", "2i", 0.3189, 0.9689, 0.2576], ["H", "2i", 0.4233, 0.6, 0.5927], ["H", "2i", 0.5189, 0.2225, 0.351], ["O", "2i", 0.0953, 0.7958, 1.0004], ["O", "2i", 0.2992, 0.125, 0.0882], ["O", "2i", 0.307, 0.8954, 0.7996], ["O", "2i", 0.4789, 0.2968, 0.907], ["N", "2i", 0.0995, 0.7126, 0.2826], ["N", "2i", 0.1332, 0.1791, 0.5288], ["N", "2i", 0.2116, 0.9355, 0.3478], ["N", "2i", 0.2354, 0.4186, 0.5955], ["N", "2i", 0.4693, 0.3086, 0.4146]], "relaxed_in": "r²SCAN+rVV10", "starting_structure": "a measured one from the Crystallography Open Database"}, "ground_state": {"method": "r²SCAN+rVV10", "program": "dft", "energy_above_hull_meV_per_atom": 95, "magnetic_order": "none"}, "notes_on_the_results": {"notes": ["Without the coupling, neither edge is a threefold level that lies clear of the other bands, so no split-off energy is given.", "The remaining notes are on the crystal's structure and ground state.", "Its volume ends 6% smaller than in the measured structure from which it began. The calculation leaves out thermal and zero-point expansion."]}, "run_times": {"this_property": ["r²SCAN single point, 2 runs (48 atoms): 6 s (24 k-points) and 19 s (105 k-points) on 16 vCPUs (AMD EPYC).", "r²SCAN single point with band energies, 2 runs (48 atoms, 24 k-points): 17 s (bands at 75 k-points) and 22 s (bands at 115 k-points) on 16 vCPUs (AMD EPYC).", "r²SCAN+SOC single point with band energies (48 atoms, 24 k-points, with a search for the band edges over many further k-points): 22 s on 16 vCPUs (AMD EPYC).", "Together these used 23 vCPU-minutes."]}}